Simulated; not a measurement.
{"formula": "Sr3LaY2Te6", "space_group": "C2/m", "property": "plasma frequency and Fermi velocity", "method": {"name": "r²SCAN+rVV10", "program": "The DFT code and BoltzTraP2 26.3.1", "known_error": "In our tests on 28 metals, its plasma frequencies missed the measured ones by 13% in the median and were mostly too high, most of all in the magnets Fe and FeSn, at 1.7 and 2.6 times the measured."}, "notes": ["BoltzTraP2 interpolated the bands from 1233 irreducible k-points. The sums over the Fermi surface are at 300 K, without spin–orbit coupling. The plasma frequency is Drude's, unscreened. All electrons are taken to have one mean free path λ, which isn't calculated. Correlations that make electrons heavier are left out."], "values": {"plasma_frequency_eV": 3.59, "rms_fermi_velocity_1e5_m_per_s": 6.04, "resistivity_times_mean_free_path_1e-16_ohm_m2": 23.9, "lowest_plasma_frequency_eV": 2.99, "highest_plasma_frequency_eV": 3.87, "resistivity_times_mean_free_path_along_best_axis_1e-16_ohm_m2": 20.8, "resistivity_times_mean_free_path_along_worst_axis_1e-16_ohm_m2": 33.3}, "structure": {"cell": {"a": 7.811, "b": 13.535, "c": 7.974, "beta": 109.08}, "sites": [["Sr", "2a", 0, 0, 0], ["Sr", "4g", 0, 0.3374, 0], ["La", "2d", 0, 0.5, 0.5], ["Y", "4h", 0, 0.1678, 0.5], ["Te", "4i", 0.2342, 0, 0.7345], ["Te", "8j", 0.2487, 0.1717, 0.262]], "relaxed_in": "r²SCAN+rVV10", "starting_structure": "a calculated one from the Alexandria database"}, "ground_state": {"method": "r²SCAN+rVV10", "program": "dft", "energy_above_hull_meV_per_atom": 44, "magnetic_order": "none"}, "notes_on_the_results": {"notes": ["The plasma frequency is 3.87 eV along a, 3.85 along b and 2.99 normal to the ab plane, with a root mean square of 3.59. On their own k-mesh, these sums have 0.45 states per eV and atom at the Fermi level.", "The resistivity times λ is 20.8 × 10⁻¹⁶ Ω m² along b, 21.0 along a and 33.3 normal to the ab plane, with a harmonic mean of 23.9."]}, "run_times": {"this_property": ["r²SCAN+rVV10 single point with band energies, 7 runs (12 atoms, 5×5×5 k-mesh): from 13 s (bands at 159 k-points) to 76 s (bands at 1,233 k-points) on 16 vCPUs, summing to 3.9 min.", "BoltzTraP2, band interpolation and Boltzmann transport, 4 runs (12 atoms, 5 bands): from 4 s (64 irreducible k-points) to 11 s (1,233 irreducible k-points) on 4 vCPUs (AMD EPYC), summing to 24 s.", "Together these used 64 vCPU-minutes."]}}